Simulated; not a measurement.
{"formula": "Co2Ni5Rh4", "space_group": "C2/m", "property": "magnetocrystalline anisotropy and orbital moments", "method": {"name": "r²SCAN with spin–orbit coupling, in the projected form, by second variation, summed by tetrahedra, without the spins' canting", "program": "dft", "known_error": "On 20 ferromagnetic metals in our tests, given their measured structures and orders, it had the measured easy direction for 16 and the anisotropy constant within a factor of two for 10, but another order can reverse its sign. r²SCAN has no unique form for spins that can tilt. On 60 random magnets with small cells, in the DFT code but with smearing, older PAW data and coarser k-meshes, the spin–orbit part in its multicollinear form, which we trust less, differed from the projected form's by a median of 21%, and had the other sign for 6."}, "notes": ["The anisotropy field is 2K/M, the magnetic hardness is √(K/μ₀M²), and the bound on the energy product is for a coercivity as large as that field.", "The anisotropy is for 0 K, and includes the dipolar energy. We haven't tested the orbital moments against measurements.", "An element's sites are numbered as they come in the structure.", "The remaining notes are on the crystal's structure and ground state.", "r²SCAN puts the magnetic metals Cr, Fe and Co too low in energy beside many of their compounds, so one that has been made can seem unstable, most of all where that element is among its competing phases.", "r²SCAN can give a metal moments that are too large, or that the real one lacks, and can choose the wrong order."], "caution": "The crystal's structure or ground state is in some doubt; see the notes after the results.", "structure": {"cell": {"a": 16.834, "b": 2.598, "c": 6.283, "beta": 106.08}, "sites": [["Co", "4i", 0.2731, 0, 0.1801], ["Ni", "2a", 0, 0, 0], ["Ni", "4i", 0.0936, 0, 0.734], ["Ni", "4i", 0.1847, 0, 0.4699], ["Rh", "4i", 0.3591, 0, 0.9044], ["Rh", "4i", 0.4529, 0, 0.6329]], "relaxed_in": "r²SCAN", "starting_structure": "a calculated one from the Alexandria database"}, "values": {"anisotropy_constant_MJ_per_m3": 1.73, "anisotropy_energy_meV_per_magnetic_atom": 0.2, "easy_axis": "[0.41 0 1]", "hard_axis": "b", "direction_is_clear_of_the_k_point_error": true, "anisotropy_field_T": 4.2, "magnetic_hardness_parameter": 1.43, "bound_on_the_energy_product_kJ_per_m3": 212, "spin_magnetisation_T": 1.03, "orbital_moments_μB": {"spins along [0.41 0 1]": {"Co": 0.093, "Ni1": 0.068, "Ni2": 0.061, "Ni3": 0.059, "Rh1": 0.062, "Rh2": 0.064}, "spins along [−0.31 0 1]": {"Co": 0.09, "Ni1": 0.053, "Ni2": 0.054, "Ni3": 0.055, "Rh1": 0.062, "Rh2": 0.068}}}, "ground_state": {"method": "r²SCAN", "program": "dft", "energy_above_hull_meV_per_atom": 38, "magnetic_order": "ferromagnetic"}, "notes_on_the_results": {"notes": ["Spin–orbit coupling is added to the collinear state by second variation. In r²SCAN the spin moments within atomic spheres are Co 2.11, Ni1 0.96, Ni2 0.95, Ni3 0.92, Rh1 0.88, Rh2 0.85 μB. The magnetic atoms are taken to be those of Co, Ni1, Ni2 and Ni3.", "The easiest direction is [0.41 0 1]. Spins along [−0.31 0 1] cost 0.203 meV per magnetic atom more, and along b, the hardest, 0.272. The barrier between the first two is K = 1.73 MJ/m³, to within about 0.05 from the k-points and how they are summed.", "In meV per magnetic atom, the energy along [−0.31 0 1] less that along [0.41 0 1] is made of +0.192 from spin–orbit coupling in second variation with smearing, +0.011 from removing the smearing and +0.001 from the dipolar fields between the atoms (without a sample's shape). Half the change in each element's spin–orbit energy is Co +0.039, Ni −0.135, Rh +0.282. That splits what two elements cause together equally between them, and would add up to the first part if second order were exact.", "Orbital moments are means over a site's atoms, projected on orthogonalised (Löwdin) atomic orbitals, in second variation, and positive where parallel to the atom's spin.", "The dipolar part is summed over the spin density of the run without spin–orbit coupling. It leaves out each atom's field on itself, taking an atom to be all the points that lie nearest to it.", "In its projected form, r²SCAN sees the spin density only along the direction that is being tested, so a tilt of the spins away from that direction has no exchange field. Symmetry lets the spins cant when they lie along some of these directions. The projected form leaves out the energy of that canting, which can exceed the whole anisotropy, and reverse its sign.", "The finest k-mesh has 3,240 points. The directions' energies are summed on it by tetrahedra, which have no smearing but converge more slowly with the k-mesh. The density, the spin and orbital moments and the elements' shares have a Gaussian smearing of 0.1 eV. The PAW data and the cutoff, of 561 eV, are the defaults of the DFT code.", "The remaining notes are on the crystal's structure and ground state.", "The ground state leaves out spin–orbit coupling, which is strong on Rh, and can change or remove the moments, and with them the order and any gap."]}, "run_times": {"this_property": ["r²SCAN single point (11 atoms, 405 k-points, spin-polarised): 71 s on 8 vCPUs (Intel Xeon).", "NumPy and SciPy, dipolar sum over the spin density: 7 s on 8 vCPUs (Intel Xeon).", "r²SCAN single point with force-theorem magnetic anisotropy, continued from the converged state (11 atoms, 405 k-points, 3,240-point k-mesh for the non-self-consistent bands, spin-polarised): 15 min on 8 vCPUs (Intel Xeon).", "Together these used 2.1 vCPU-hours."]}}